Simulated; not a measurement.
{"fragment": "CH2CHCH2", "formula": "C3H5", "face": "Cu(111)", "about": "Part of a network of reactions for the thermal atomic layer deposition of Cu on itself. The slab was cut from the crystal at rev-vdW-DF2's lattice (a = 3.608 Å), and is 6.2 Å thick, with its lowest 50% of atoms held. In rev-vdW-DF2's tests of this slab with Cl, CO and an adatom, a finer k-mesh than the energies' moved an energy of adsorption by up to 0.02 eV (1.4%), a wider cell (where the site was the same) by 0.03 eV (2.2%), and more held layers by 0.04 eV (3.0%), where the percentages are of those energies' mean size.", "method": "Plane-wave PAW DFT. rev-vdW-DF2 made the structures and vibrations, from starts that learned potentials proposed, and r²SCAN+rVV10, optB88-vdW and RPBE are single points on those structures. optB88-vdW is close kin to rev-vdW-DF2, so their agreement shows little, and RPBE has no dispersion, so it binds large fragments too weakly. A star marks what is adsorbed. Each fragment is alone in its cell on a clean face, where a film that grows is crowded and rough. Energies are electronic, with no zero-point energy unless they say so. The slab is Cu64, with its lowest 32 atoms held, in a cell of 0.90 nm² by 22.5 Å, with a dipole correction. Its k-mesh is 2×2 shifted for structures and 4×4 shifted for energies, which are extrapolated from a Gaussian smearing of 0.2 eV. Each energy had a search for lower electronic states. rev-vdW-DF2's also tested for a magnet, and the other methods have spin only where it found one. Free molecules and solids were relaxed in rev-vdW-DF2 too, in cells and meshes of their own, and each method has one cutoff for them and the slab. Atoms count as bonded within 1.22 times the sum of their covalent radii plus 0.1 Å, and hollows of different stacking aren't told apart. Wavenumbers are with the slab held still, so by the reduced mass the stretch of a bond to one of its atoms is too low, by up to about half where that atom is much the lighter.", "search": "The learned potential PET-MAD relaxed 112 starts, which were made by docking it at random sites. It then tried 64 changes to the lowest. Another learned potential relaxed 144 more starts. DFT relaxed 5 of the proposed structures.", "known_errors": ["Against 9 binding energies of H, O and small molecules on Ru, Rh and Ir, derived from measurements, the mean absolute error was 0.33 eV (29% of the mean size) in rev-vdW-DF2, 0.49 (43%) in r²SCAN+rVV10, 0.33 (29%) in optB88-vdW and 0.29 (25%) in RPBE. In rev-vdW-DF2, all of them were too strong. RPBE's error is mostly that of NH₃ and two alkanes, which it binds too weakly or not at all. In rev-vdW-DF2, 7 differences between them of over 0.2 eV (0.61 on average) were 25% off, and 100% had the right sign. So rev-vdW-DF2 missed our pass mark (0.2 eV and 25%, with differences under 50% off and 85% right in sign). Trends between faces are barely tested. No measured case had a halogen, a precursor or a large ligand, or was on Mo or a compound.", "A random 75 early fragments were searched again, about three times as hard and from another seed. In rev-vdW-DF2 that found a state over 0.1 eV lower (3% of a mean formation energy) in 6 of them, by at most 0.8 eV. The larger ones among them had had about 50 to 65 starts on PET-MAD, where later ones have 112."], "first_starts_that_became_something_else_on_PET-MAD": {"cyclo[CH2CH2CH]*": 4}, "formation_energy_eV": {"reaction": "3 CH4(g) → CH2CHCH2* + 3.5 H2(g)", "rev-vdW-DF2": 2.94, "r²SCAN+rVV10": 3.03, "optB88-vdW": 2.89, "RPBE": 4.04, "range": "1.15 eV, 36% of their mean size (0.14 eV without RPBE)", "signs": "agree"}, "in_rev-vdW-DF2": {"bonded": "C to 1 Cu (×2)", "bonds_to_the_slab_Å": {"C1–Cu(s)": [2.1], "C6–Cu(s)": [2.11]}, "own_bonds_Å": {"C1–H2": 1.09, "C1–H3": 1.09, "C1–C4": 1.42, "C4–H5": 1.1, "C4–C6": 1.41, "C6–H7": 1.09, "C6–H8": 1.09}, "bader_charge_e": -0.21, "bader_charges_e": {"C1": -0.16, "H2": 0.03, "H3": 0.04, "C4": -0.06, "H5": 0.03, "C6": -0.16, "H7": 0.04, "H8": 0.03}, "work_function_eV": {"clean": 5.02, "with_it": 4.45}, "d_band_centre_of_the_bonded_atoms_when_clean_eV": -2.44, "largest_move_of_a_slab_atom_Å": 0.14, "wavenumbers_cm-1": "38 66 82 242 284 384 422 662 699 769 873 926 940 972 1194 1203 1356 1432 1465 2967 3007 3012 3093 3100", "structure_Å": "C1 0.00 0.00 2.22; H2 -0.90 0.57 2.47; H3 0.94 0.45 2.56; C4 -0.09 -1.42 2.25; H5 0.86 -1.97 2.33; C6 -1.28 -2.18 2.23; H7 -1.21 -3.23 2.55; H8 -2.22 -1.68 2.48; Cu(s) 0.21 0.03 0.13; Cu(s) -1.12 -2.28 0.13"}, "run_times": ["a search for a fragment's poses with the learned potential PET-MAD (72 atoms): 620 s on 16 vCPUs (Intel Xeon).", "relaxations with a learned potential, and not DFT (72 atoms): 17 s on one shared H100.", "rev-vdW-DF2 relaxation of a slab, 6 runs (64 to 72 atoms): 33 to 481 s each on 16 vCPUs (AMD EPYC, Intel Xeon).", "rev-vdW-DF2 single point on a slab, with a search for lower electronic states, 3 runs (64 to 72 atoms): 61 to 362 s each on 16 vCPUs (AMD EPYC, Intel Xeon).", "r²SCAN+rVV10 single point on a slab, with a search for lower electronic states, 2 runs (64 to 72 atoms): 156 to 948 s each on 16 vCPUs (AMD EPYC, Intel Xeon).", "optB88-vdW single point on a slab, with a search for lower electronic states, 2 runs (64 to 72 atoms): 51 to 196 s each on 16 vCPUs (AMD EPYC, Intel Xeon).", "RPBE single point on a slab, with a search for lower electronic states, 2 runs (64 to 72 atoms): 42 to 76 s each on 16 vCPUs (AMD EPYC).", "rev-vdW-DF2 force constants of an adsorbate by finite differences in the DFT code, 2 runs (72 atoms): 446 to 578 s each on 16 vCPUs (AMD EPYC, Intel Xeon)."]}